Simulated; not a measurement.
{"formula": "GaAlP2", "space_group": "I-42d", "property": "lattice thermal conductivity", "of": {"temperature_K": 600}, "method": {"name": "the phonons' Boltzmann equation with three-phonon, four-phonon and isotope scattering, and wave-like tunnelling between branches, on forces from r²SCAN", "program": "The DFT code, phono3py 4.13 and FourPhonon 1.3, with our own scripts for the force constants", "known_error": "In our test of r²SCAN near 300 K on 44 crystals that are bonded in three dimensions, it lay typically 13% above single crystals' measured values and 50% above polycrystals', and one in ten was off by a factor of 2."}, "notes": ["Ga and Al are ordered here on sites with like surroundings, over which a real sample may mix them at random. The conductivity is the ordered model's. Scattering by disorder is left out, so the disordered alloy's may be several times lower, above all where it mixes unlike masses.", "The conductivity is a mean over directions, for the perfect lattice as it is at 0 K, whether or not that survives to this temperature.", "The force constants were fitted to the forces in 140 randomly displaced supercells, with Born charges found by perturbation theory with r²SCAN.", "The strongest bonds set the cubic forces' share, which says little of a loosely held atom.", "The carriers' medians are weighted by the heat that each mode carries, and that of the free path needn't be the product of the other two. These medians follow whichever modes still carry the heat, so more scattering can raise them.", "Branches are counted from the lowest at each wavevector.", "The phonons' mesh has 1,210 wavevectors, and a listed mode's share of the heat is that of all its equivalent wavevectors together. The modes nearest Γ also stand for the longer waves that the mesh misses, so their shares, and those of the lowest frequencies, depend on the mesh.", "Tunnelling between branches is in the conductivity, and is left out of the shares of the heat and of the medians. Tunnelling isn't calculated again for any figure in grains, with one isotope or without four-phonon scattering.", "The grains' walls are taken to scatter every phonon.", "Wavevectors q are in the reciprocal axes of the conventional cell.", "The remaining notes are on the crystal's structure and ground state.", "The gap in r²SCAN is typically 20 to 30% too narrow, by our tests."], "values": {"conductivity_W_per_m_K": 20, "conductivity_by_axis_W_per_m_K": {"a": 20, "b": 20, "c": 20}, "isotopically_pure_conductivity_W_per_m_K": 20, "conductivity_in_100_nm_grains_W_per_m_K": 7.2, "lattice_thermal_diffusivity_mm2_per_s": 10, "isochoric_heat_capacity_MJ_per_m3_K": 1.94, "heat_carriers": {"median_free_path_nm": 350, "median_speed_km_per_s": 3.7, "median_lifetime_ps": 92, "percent_of_heat_capacity_that_carries_half_the_heat": 0.38}, "frequency_below_which_heat_is_carried_cm-1": {"50%": 50, "90%": 140}, "percent_of_heat_by_frequency_cm-1": {"0 to 40": 40, "40 to 60": 23, "60 to 80": 10, "80 to 100": 9, "100 to 120": 4, "120 to 140": 3, "140 to 160": 2, "160 to 180": 2, "180 to 200": 2, "over 200": 4}, "percent_of_heat_by_branch": {"1": 36, "2": 27, "3": 22, "4": 2, "5": 2, "6": 2, "7 to 24": 9}, "modes_that_carry_the_most_heat": [{"branch": 3, "at": "q = (1/11, 0, 0)", "equivalent_wavevectors": 4, "frequency_cm-1": 36, "speed_km_per_s": 6.5, "lifetime_ps": 240, "percent_of_heat": 7.5}, {"branch": 2, "at": "q = (1/11, 0, 1/5)", "equivalent_wavevectors": 8, "frequency_cm-1": 38, "speed_km_per_s": 4.5, "lifetime_ps": 180, "percent_of_heat": 4.9}, {"branch": 1, "at": "q = (1/11, 0, 1/5)", "equivalent_wavevectors": 8, "frequency_cm-1": 28, "speed_km_per_s": 3.3, "lifetime_ps": 280, "percent_of_heat": 4.1}, {"branch": 2, "at": "q = (1/11, 1/11, 1/5)", "equivalent_wavevectors": 8, "frequency_cm-1": 36, "speed_km_per_s": 3.5, "lifetime_ps": 250, "percent_of_heat": 3.6}, {"branch": 1, "at": "q = (1/11, 0, 0)", "equivalent_wavevectors": 4, "frequency_cm-1": 24, "speed_km_per_s": 4.4, "lifetime_ps": 250, "percent_of_heat": 3.6}, {"branch": 1, "at": "q = (1/11, 1/11, 1/5)", "equivalent_wavevectors": 8, "frequency_cm-1": 36, "speed_km_per_s": 3.4, "lifetime_ps": 260, "percent_of_heat": 3.5}, {"branch": 3, "at": "q = (0, 0, 1/5)", "equivalent_wavevectors": 2, "frequency_cm-1": 40, "speed_km_per_s": 6.4, "lifetime_ps": 200, "percent_of_heat": 3.5}, {"branch": 3, "at": "q = (1/11, 0, 1/5)", "equivalent_wavevectors": 8, "frequency_cm-1": 58, "speed_km_per_s": 6.7, "lifetime_ps": 47, "percent_of_heat": 2.9}], "heat_capacity_weighted_anharmonic_linewidth_percent_of_frequency": 1.1, "cubic_forces_at_classical_thermal_displacements_percent_of_harmonic": 22, "four_phonon_percent_of_heat_carrying_phonons_scattering": 12, "tunnelling_percent_of_conductivity": 1}, "structure": {"cell": {"a": 5.465, "c": 10.935}, "sites": [["Ga", "4a", 0, 0, 0], ["Al", "4b", 0, 0, 0.5], ["P", "8d", 0.2496, 0.25, 0.125]], "relaxed_in": "r²SCAN", "starting_structure": "a calculated one from the Alexandria database"}, "ground_state": {"method": "r²SCAN", "program": "dft", "energy_above_hull_meV_per_atom": 4, "magnetic_order": "none"}, "notes_on_the_results": {"notes": ["The conductivity would be 14% higher without four-phonon scattering, and unchanged in the relaxation-time approximation.", "Our own correction for the longest sound waves, which phono3py's mesh samples poorly, gives 17% of the conductivity.", "A separate calculation of its harmonic spectrum, by frozen waves, found no imaginary mode at its own wavevectors."]}, "run_times": {"this_property": ["Drawing of randomly displaced supercells: 1 s on 4 vCPUs (Intel Xeon).", "r²SCAN single point, 70 runs: from 6 s (40 atoms, 12 k-points) to 16 s (40 atoms, 24 k-points) on 16 vCPUs (AMD EPYC), summing to 9.9 min.", "r²SCAN single point, 74 runs: from 6 s (24 atoms, 12 k-points) to 18 s (32 atoms, 12 k-points) on 4 vCPUs (AMD EPYC), summing to 16 min.", "r²SCAN DFPT permittivity and Born charges with their ground state (8 atoms, 5×5×5 k-mesh, 5×5×5 k-mesh for the density and further k-points of its own for the field's response): 15 s on 16 vCPUs (AMD EPYC).", "phono3py and FourPhonon, phonon Boltzmann transport with three-phonon scattering and randomly sampled four-phonon processes, after a fit of force constants to given forces (8 atoms, 1,210 three-phonon q-points): 2.5 min on 16 vCPUs (AMD EPYC).", "Together these used 4.4 vCPU-hours."]}}